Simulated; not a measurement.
{"formula": "KFe(NO3)(PO4)", "space_group": "P-1", "property": "orbital make-up of the electronic states", "method": {"name": "r²SCAN+U (U = 2.5 eV on Fe), with Löwdin's projections of the states", "program": "our DFT code", "known_error": "In our tests on eleven compounds of Cr to Ni, VASP's U, which acts on other orbitals than our DFT code's, gave the d states 1 to 9 points more of the valence edge, in one made the lowest empty state another band's, and moved the d states' centre up by up to 0.4 eV and the anion's p down by up to 0.6 in the five where those were compared, while another choice of orbitals often changes a share by 10 to 60% of itself."}, "notes": ["Our DFT code projects the states on free atoms' orbitals, made orthogonal by Löwdin's method, and our own script averages over energy, so counts and shares are approximate.", "A shell's centre is the mean energy of the middle 80% of its filled states, over all its element's atoms, and its marks are the means around their 10% and 90% points. Its count includes its share of the bonds, so a formally empty shell has one too.", "What a shell has below the lowest energy that is counted, as in the 2s bands of N, O and F, is left out, so its count can be short.", "Energies are from the valence-band top, and states are counted down to −12 eV, or −17 for K 3p. A shell may have gaps between its marks, so its centre is a mean and needn't be a level. Weight in a distant band can pull a mark far out, and the centre too.", "The U lowers the filled states of the shell that it acts on and raises the empty ones, so these figures depend on its size.", "The shares of the highest filled and the lowest empty state are means over any states that are degenerate with them. Those within 0.3 eV can differ, since a flatter band nearby can outweigh that state.", "The rest of the states lies in shells that aren't named, such as most elements' outer s, or in no orbital, as between the atoms. Most metals' empty p shells aren't projected on, so their neighbours' counts and shares take in part of that weight.", "The remaining notes are on the crystal's structure and ground state.", "In our tests on oxides, the gap in r²SCAN with a U missed measured ones by 0.5 eV on average, and was about as often too wide as too narrow.", "r²SCAN+U can choose the wrong magnetic order, or give one to a crystal that really has none."], "structure": {"cell": {"a": 5.078, "b": 6.217, "c": 9.527, "alpha": 86.36, "beta": 80.12, "gamma": 88.79}, "sites": [["K", "2i", 0.1065, 0.3128, 0.3043], ["Fe", "2i", 0.2488, 0.2481, 0.8661], ["P", "2i", 0.3131, 0.742, 0.9326], ["N", "2i", 0.4485, 0.247, 0.5921], ["O", "2i", 0.1246, 0.6857, 0.0739], ["O", "2i", 0.1995, 0.2751, 0.6337], ["O", "2i", 0.2081, 0.9395, 0.8532], ["O", "2i", 0.3318, 0.5576, 0.8311], ["O", "2i", 0.4041, 0.2172, 0.0372], ["O", "2i", 0.4097, 0.7821, 0.3115], ["O", "2i", 0.4552, 0.7513, 0.5352]], "relaxed_in": "r²SCAN+U (U = 2.5 eV on Fe)", "starting_structure": "a calculated one from the Open Quantum Materials Database"}, "values": {"filled_shells": {"K 3p": {"electrons_per_atom": 6.0, "centre_eV": -11.44, "lower_mark_eV": -11.5, "upper_mark_eV": -11.4}, "Fe 3d": {"electrons_per_atom": 5.6, "centre_eV": -5.6, "lower_mark_eV": -7.6, "upper_mark_eV": -1.8}, "P 3p": {"electrons_per_atom": 1.0, "centre_eV": -5.0, "lower_mark_eV": -6.7, "upper_mark_eV": -2.5}, "N 2p": {"electrons_per_atom": 1.8, "centre_eV": -8.1, "lower_mark_eV": -8.6, "upper_mark_eV": -7.4}, "O 2p": {"electrons_per_atom": 4.8, "centre_eV": -3.04, "lower_mark_eV": -7.7, "upper_mark_eV": -0.6}}, "shares_within_0.3_eV_of_the_valence_band_top_percent": {"O 2p": 89, "Fe 3d": 9, "the rest": 2}, "shares_within_0.3_eV_of_the_conduction_band_bottom_percent": {"Fe 3d": 88, "O 2p": 9, "N 2p": 1, "P 3p": 1, "the rest": 1}, "shares_of_the_highest_filled_state_percent": {"O 2p": 88, "Fe 3d": 10, "the rest": 2}, "shares_of_the_lowest_empty_state_percent": {"Fe 3d": 89, "O 2p": 7, "N 2p": 1, "the rest": 2}}, "ground_state": {"method": "r²SCAN+U", "program": "our DFT code", "energy_above_hull_meV_per_atom": 0, "magnetic_order": "antiferromagnetic"}, "notes_on_the_results": {"notes": ["The highest energy at which K 3p holds most of the states is −11.36 eV, and the next band begins 1.00 eV above that."]}, "run_times": {"this_property": ["Our DFT code, r²SCAN+U single point with density of states (44 atoms, 48 k-points, 294-point k-mesh for the density of states, spin-polarised): 5.8 min on 16 vCPUs (Intel Xeon)."]}}